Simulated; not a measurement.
{"formula": "ZnGa4", "space_group": "Fmmm", "property": "optical response and colour of a metal", "method": {"name": "r²SCAN", "program": "dft", "known_error": "In our tests on 21 metals, its reflectance near 633 nm missed the measured one by 4 percentage points in the median, but by 19 to 28 in copper, TiN and AuAl₂, and in an earlier test by 38 in VN."}, "notes": ["The spectrum is that of independent particles, without local fields or spin–orbit coupling. The free electrons' damping isn't calculated, but taken as 0.1 eV. The transitions between bands are smeared by 0.1 eV, and their lifetimes, which would smooth peaks and dips, are left out.", "A reflectance is a flat surface's at normal incidence, and the colour is that of its mirror reflection in daylight. They and ε are means over polarisations. The film is free-standing and has that mean ε, and the sunlight is AM1.5G. The sphere is far smaller than the wavelength, and a value for a range is a mean over photon energy.", "The lowest plasmon is taken as the first energy at which ε₁ rises through zero with an ε₂ under 2, or under 5 if that zero is sharp. The strongest peak of energy loss can lie far higher. Over 8 eV ε₁ often grazes zero, so the plasmon can be many eV wide, and another zero could have counted. Its energy hasn't been tested against measurement."], "caution": "The crystal's structure or ground state is in some doubt; see the notes after the results.", "values": {"unscreened_plasma_energy_of_free_electrons_eV": 11.94, "least_unscreened_plasma_energy_over_polarisations_eV": 10.99, "polarisation_of_plasmon_and_onset": "along a", "lowest_plasmon_eV": 13.52, "interband_onset_eV": null, "reflectance_percent": {"450 nm": 92, "550 nm": 89, "633 nm": 91, "650 nm": 91}, "permittivity_at_633_nm": {"ε1": -50, "ε2": 15}, "interband_ε2": {"0.5 eV": 134, "0.75 eV": 73, "1 eV": 34, "1.25 eV": 28, "1.5 eV": 21, "2 eV": 13, "3 eV": 4.4, "5 eV": 1.2}, "plasmonic_quality_−ε1/ε2_at_633_nm": 3.3, "colour_CIELAB": {"L*": 96, "a*": 1, "b*": -1, "C*": 2}, "sunlight_absorbed_by_an_opaque_piece_percent": 7, "daylight_through_a_10_nm_film_percent": 11, "width_of_hyperbolic_range_eV": 0.0, "absorption_of_a_small_sphere_in_water_um2_per_um3": {"400 to 700 nm": 2.6, "700 to 1350 nm": 0.56}, "mean_interband_ε2_from_800_to_2500_nm": 51}, "structure": {"cell": {"a": 2.694, "b": 5.188, "c": 25.08}, "sites": [["Zn", "4a", 0, 0, 0], ["Ga", "8i", 0, 0, 0.1984], ["Ga", "8i", 0, 0, 0.4042]], "relaxed_in": "r²SCAN", "starting_structure": "a calculated one from the Alexandria database"}, "ground_state": {"method": "r²SCAN", "program": "dft", "energy_above_hull_meV_per_atom": 148, "magnetic_order": "none"}, "notes_on_the_results": {"notes": ["The free electrons' plasma energy is 11.94 eV (13.1 along a, 11.6 along b and 11.0 along c). The plasmon is given for light polarised along a, where the crystal conducts best. With the transitions between bands, the lowest plasmon lies at 13.52 eV, where that polarisation's ε₁ rises through zero and ε₂, with the free electrons' part, is 0.11.", "For light polarised along a, the ε₂ of the transitions between bands is already over 1 at 0.3 eV, the lowest energy that is looked at, so no onset is given. But it falls under 1 higher up. Counting only energies below 5 eV, it stays there longest from 3.20 eV, and that stretch lasts up to 20 eV, as far as is looked. A clear window, in which it stays under 1 just above the plasmon, is looked for only where the plasmon lies under 5 eV.", "At 633 nm, by axis, ε is −61 + 6.4i along a, −33 + 18i along b and −56 + 22i along c. Depending on the polarisation, it reflects 97% along a, 86% along b and 91% along c, a contrast of 12 points by the unrounded values.", "The absorption of a small sphere of it in water has no strong, clear peak between 0.5 and 5 eV, but rises to 33 μm² per μm³ by 5 eV. The sphere's plasmon needs ε₁ near −3.5 and a small ε₂.", "The remaining notes are on the crystal's structure and ground state.", "Another structure of this formula, one from Alexandria in space group P4/mcc, lies 32 meV per atom below the crystal."]}, "run_times": {"this_property": ["r²SCAN single point with independent-particle optics (5 atoms, 800 k-points, 400-point k-mesh for the optics, 62 bands, k·p interpolation between the k-points): 2.7 min on 4 vCPUs (Intel Xeon)."]}}